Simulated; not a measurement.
{"series": "A vacancy of N, in a stack of amorphous HfO₂ between TaN(001) electrodes, by its depth", "what_changes": "its depth", "about": "These values are gathered from the members' own records, and the series may have further members that aren't given here. A pair of members is compared in the methods that have both. The methods disagree on it if two put it in opposite orders, each by more than any stated margin, and it's otherwise too close to tell if one is within that margin. Signs are counted likewise. A percentage is null where the mean size is within the margin. Agreement between methods doesn't show that they're right.", "quantities": [{"quantity": "the formation energy at the electrode's Fermi level, with atoms from their elements, in eV", "methods_and_checks": ["Plane-wave PAW DFT, with waves that fade out about a cutoff of 510 eV and end at 561, a shifted 2×2×1 k-mesh and 0.2 eV of Gaussian smearing, extrapolated to none. The meta-GGA r²SCAN relaxed all the atoms, and so did the screened hybrid HSE06 for a defect that was put over 3.5 Å into the oxide. The other values, with the meta-GGA LAK's and the GGA PBEsol's, are single points on r²SCAN's structures. Each functional's last run had a search for lower electronic states, and a free spin unless a note says otherwise. A hybrid gives the oxide the widest gap of these, and is the least suited to the metal. Against 10 measured barriers for electrons, in stacks with stoichiometric interfaces, HSE06 was 1.34 eV off on average (42% of their size), mostly too low. That failed our check, as it did no better between like cases than predicting no change. Against 8 measured barriers for electrons, in stacks with oxidised interfaces, HSE06 was 0.80 eV off on average (25% of their size), mostly too low. That failed our check, as it did no better between like cases than predicting no change. A defect's shift of the barrier had the measured sign in 9 of 9 cases in HSE06, as a median over sites, though 7 of those medians were under 0.1 eV. No formation energy or size of a shift was checked. The members also differ in their sites' own bonding. The cell is neutral, so any charge on the defect comes from the electrodes, whose Fermi level sets it. Every value is for this cell's 8.0 × 10¹³ defects per cm², with no correction to a lone defect. Inside the oxide that density favours smaller charges, lowers a positive defect's levels and raises a negative one's. No value has vibrations or temperature. "], "members": [{"member": "4.5 Å inside the electrode from interface 1, where N60 had six Ta", "HSE06": 0.81, "LAK": 0.49, "r²SCAN": 1.03, "PBEsol": 1.42}, {"member": "in the electrode's outer plane at interface 1, where N122 had five Ta and one Hf", "HSE06": 1.97, "LAK": 1.91, "r²SCAN": 2.35, "PBEsol": 2.64}], "agreement": {"margin": 0.05, "all methods": {"on_each_member's_sign": {"agree": 2, "disagree": 0}, "on_each_pair's_order": {"agree": 1, "disagree": 0}}, "LAK against HSE06": {"on_each_member's_sign": {"agree": 2, "disagree": 0}, "on_each_pair's_order": {"agree": 1, "disagree": 0}, "mean_difference": -0.19, "mean_absolute_difference_as_percent_of_the_mean_size": 13.7, "mean_absolute_difference_in_changes_between_members_as_percent_of_their_mean_size": 22.4}, "r²SCAN against HSE06": {"on_each_member's_sign": {"agree": 2, "disagree": 0}, "on_each_pair's_order": {"agree": 1, "disagree": 0}, "mean_difference": 0.3, "mean_absolute_difference_as_percent_of_the_mean_size": 21.6, "mean_absolute_difference_in_changes_between_members_as_percent_of_their_mean_size": 13.8}, "PBEsol against HSE06": {"on_each_member's_sign": {"agree": 2, "disagree": 0}, "on_each_pair's_order": {"agree": 1, "disagree": 0}, "mean_difference": 0.64, "mean_absolute_difference_as_percent_of_the_mean_size": 46.0, "mean_absolute_difference_in_changes_between_members_as_percent_of_their_mean_size": 5.2}}}, {"quantity": "the shift of the electron barrier at the nearer interface, in eV", "methods_and_checks": ["Plane-wave PAW DFT, with waves that fade out about a cutoff of 510 eV and end at 561, a shifted 2×2×1 k-mesh and 0.2 eV of Gaussian smearing, extrapolated to none. The meta-GGA r²SCAN relaxed all the atoms, and so did the screened hybrid HSE06 for a defect that was put over 3.5 Å into the oxide. The other values, with the meta-GGA LAK's and the GGA PBEsol's, are single points on r²SCAN's structures. Each functional's last run had a search for lower electronic states, and a free spin unless a note says otherwise. A hybrid gives the oxide the widest gap of these, and is the least suited to the metal. Against 10 measured barriers for electrons, in stacks with stoichiometric interfaces, HSE06 was 1.34 eV off on average (42% of their size), mostly too low. That failed our check, as it did no better between like cases than predicting no change. Against 8 measured barriers for electrons, in stacks with oxidised interfaces, HSE06 was 0.80 eV off on average (25% of their size), mostly too low. That failed our check, as it did no better between like cases than predicting no change. A defect's shift of the barrier had the measured sign in 9 of 9 cases in HSE06, as a median over sites, though 7 of those medians were under 0.1 eV. No formation energy or size of a shift was checked. The members also differ in their sites' own bonding. The cell is neutral, so any charge on the defect comes from the electrodes, whose Fermi level sets it. Every value is for this cell's 8.0 × 10¹³ defects per cm², with no correction to a lone defect. Inside the oxide that density favours smaller charges, lowers a positive defect's levels and raises a negative one's. No value has vibrations or temperature. "], "members": [{"member": "4.5 Å inside the electrode from interface 1, where N60 had six Ta", "HSE06": -0.01, "LAK": -0.01, "r²SCAN": 0.0, "PBEsol": 0.0}, {"member": "in the electrode's outer plane at interface 1, where N122 had five Ta and one Hf", "HSE06": -0.19, "LAK": -0.15, "r²SCAN": -0.13, "PBEsol": -0.09}], "agreement": {"margin": 0.02, "all methods": {"on_each_member's_sign": {"agree": 1, "disagree": 0, "too_close_to_tell": 1}, "on_each_pair's_order": {"agree": 1, "disagree": 0}}, "LAK against HSE06": {"on_each_member's_sign": {"agree": 1, "disagree": 0, "too_close_to_tell": 1}, "on_each_pair's_order": {"agree": 1, "disagree": 0}, "mean_difference": 0.02, "mean_absolute_difference_as_percent_of_the_mean_size": 20.0, "mean_absolute_difference_in_changes_between_members_as_percent_of_their_mean_size": 22.2}, "r²SCAN against HSE06": {"on_each_member's_sign": {"agree": 1, "disagree": 0, "too_close_to_tell": 1}, "on_each_pair's_order": {"agree": 1, "disagree": 0}, "mean_difference": 0.035, "mean_absolute_difference_as_percent_of_the_mean_size": 35.0, "mean_absolute_difference_in_changes_between_members_as_percent_of_their_mean_size": 27.8}, "PBEsol against HSE06": {"on_each_member's_sign": {"agree": 1, "disagree": 0, "too_close_to_tell": 1}, "on_each_pair's_order": {"agree": 1, "disagree": 0}, "mean_difference": 0.055, "mean_absolute_difference_as_percent_of_the_mean_size": 55.0, "mean_absolute_difference_in_changes_between_members_as_percent_of_their_mean_size": 50.0}}}]}